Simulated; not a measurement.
{"formula": "PuCoC2", "space_group": "Amm2", "property": "plasma frequency and Fermi velocity", "method": {"name": "r²SCAN", "program": "The DFT code and BoltzTraP2 26.3.1", "known_error": "In our tests on 28 metals, its plasma frequencies missed the measured ones by 13% in the median and were mostly too high, most of all in the magnets Fe and FeSn, at 1.7 and 2.6 times the measured."}, "notes": ["BoltzTraP2 interpolated the bands from 884 irreducible k-points. The sums over the Fermi surface are at 300 K, without spin–orbit coupling. The plasma frequency is Drude's, unscreened. All electrons are taken to have one mean free path λ, which isn't calculated. Correlations that make electrons heavier are left out.", "In reality an actinide's 5f bands are much changed by spin–orbit coupling and by correlation, which are left out, so these figures are only a rough guide wherever those bands reach the Fermi level.", "These are the figures of the magnetic order that is given, and can change much with that order.", "The remaining notes are on the crystal's structure and ground state.", "The crystal lies 6 meV per atom above another structure of this formula, one built by analogy with a form of CeCoC₂, in space group Cc.", "A real form can lie above another if it is made at high pressure or temperature. DFT can also misrank two forms, as r²SCAN puts rutile above anatase, and hcp Co above bcc.", "r²SCAN puts the magnetic metals Cr, Fe and Co too low in energy beside many of their compounds, so one that has been made can seem unstable, most of all where that element is among its competing phases.", "A partly filled 5f shell has several states in r²SCAN, and a calculation can end in one that is up to 0.1 eV per atom above the lowest, with another gap and another ranking of the magnetic orders. In our tests, r²SCAN's volumes for metals with moments on plutonium ran from 6% too small to 10% too large.", "The ground state's moments on plutonium are the spins alone, without the orbital moments that spin–orbit coupling brings. The real moments on plutonium, and their order, may be quite different, and in many such metals they vanish.", "DFT can miss strong correlation in the 5f bands of plutonium, so the real states at the Fermi level may be quite different.", "r²SCAN can give a metal moments that are too large, or that the real one lacks, and can choose the wrong order."], "caution": "The crystal's structure or ground state is in some doubt; see the notes after the results.", "values": {"plasma_frequency_eV": 0.86, "rms_fermi_velocity_1e5_m_per_s": 1.14, "resistivity_times_mean_free_path_1e-16_ohm_m2": 84.6, "lowest_plasma_frequency_eV": 0.54, "highest_plasma_frequency_eV": 1.08, "resistivity_times_mean_free_path_along_best_axis_1e-16_ohm_m2": 54.1, "resistivity_times_mean_free_path_along_worst_axis_1e-16_ohm_m2": 170}, "structure": {"cell": {"a": 3.672, "b": 4.561, "c": 5.873}, "sites": [["Pu", "2a", 0, 0, 0], ["Co", "2b", 0.5, 0, 0.3854], ["C", "4e", 0.5, 0.1534, 0.6937]], "relaxed_in": "r²SCAN", "starting_structure": "a calculated one from the Materials Project"}, "ground_state": {"method": "r²SCAN", "program": "dft", "energy_above_hull_meV_per_atom": 6, "magnetic_order": "antiferromagnetic"}, "notes_on_the_results": {"notes": ["The plasma frequency is 1.08 eV along b, 0.87 along a and 0.54 along c, with a root mean square of 0.86. On their own k-mesh, these sums have 0.27 states per eV and atom at the Fermi level.", "The resistivity times λ is 54.1 × 10⁻¹⁶ Ω m² along b, 90.2 along a and 170 along c, with a harmonic mean of 84.6.", "The remaining notes are on the crystal's structure and ground state.", "Spin–orbit coupling takes the ground state's density of states at the Fermi level from 0.32 to 0.70 per eV per atom. So large a change may come from a sharp peak, and is then unreliable."]}, "run_times": {"this_property": ["r²SCAN single point with band energies, 5 runs (8 atoms, 980 k-points, spin-polarised): from 45 s (bands at 153 k-points) to 69 s (bands at 884 k-points) on 16 vCPUs (AMD EPYC), summing to 4.5 min.", "BoltzTraP2, band interpolation and Boltzmann transport, 3 runs (8 atoms, 10 bands): from 4 s (153 irreducible k-points) to 7 s (884 irreducible k-points) on 4 vCPUs (Intel Xeon), summing to 15 s.", "Together these used 72 vCPU-minutes."]}}